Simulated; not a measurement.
{"formula": "Ni3Pt", "space_group": "Pm-3m", "property": "dilute substitutional solute", "of": {"solute": "Rh"}, "method": {"name": "r²SCAN supercell, relaxed in a fixed cell and corrected for its strain", "program": "dft", "known_error": "In pure non-magnetic metals, plain r²SCAN missed 22 measured heats of solution by 0.13 eV on average and up to 0.5, 32 changes of volume by 0.6 Å³ and up to 3.8, with transition metals' the worst, and 18 bindings with a vacancy by 0.07 eV and up to 0.2, and all three heats at saturation were 0.3 to 0.7 eV too high; no compound was checked; no magnet was checked in this functional."}, "notes": ["Those differ slightly, which adds to the error of any difference between the runs, and can by itself fail a check.", "One atom of Rh took the place of one of Pt or Ni in a ferromagnetic supercell of 64 atoms that repeats every 10.2 Å, and the atoms were relaxed in the fixed cell. Each of two unlike sites was calculated.", "No site between the atoms was calculated. Each relaxation kept its starting symmetry, so a lower form with less would have been missed. Zero-point motion and the entropy of vibrations are left out.", "The values leave out spin–orbit coupling.", "The remaining notes are on the crystal's structure and ground state.", "r²SCAN can give a metal moments that are too large, or that the real one lacks, and can choose the wrong order."], "values": {"replaces": "Pt", "heat_of_solution_from_its_element_eV": -0.03, "chemical_potential_of_the_replaced_atom_for_that_heat_from_its_element_eV": -0.36, "heat_of_solution_at_saturation_eV": -0.03, "change_of_volume_Å3_per_solute_atom": -0.5, "solute_moment_μB": 0.9}, "structure": {"cell": {"a": 3.623}, "sites": [["Ni", "3c", 0, 0.5, 0.5], ["Pt", "1a", 0, 0, 0]], "relaxed_in": "r²SCAN", "starting_structure": "a calculated one from the Materials Project"}, "ground_state": {"method": "r²SCAN", "program": "dft", "energy_above_hull_meV_per_atom": 0, "magnetic_order": "ferromagnetic"}, "notes_on_the_results": {"notes": ["Its heat of solution on Pt is −0.03 eV, counted from fcc Rh (space group Fm-3m), so dissolving it gives off heat. That is for the growth of the host that favours the solute most, with a chemical potential, counted from the element at 0 K, of −0.36 eV for Pt, in equilibrium with elemental Ni. It would be 0.14 eV on Ni, in the growth that favours each. So those differences aren't site preferences. In a growth in which the host is poorest in Pt, the Rh prefers the site of Pt to that of Ni by 0.22 eV. In a growth in which the host is poorest in Ni, the Rh prefers the site of Pt to that of Ni by 0.03 eV. None of the compounds of Rh that were calculated would form first in that growth, so the heat at saturation is the same. With little or no cost even then, it may dissolve far beyond the dilute limit, or form a compound that isn't listed.", "Relaxing moves the nearest atoms: 12 Ni by 0.02 Å inwards on average. By the cell's stress and the host's bulk modulus, each atom of Rh would shrink the crystal by 0.5 Å³, or 4% of a mean atom's volume. The Rh has a moment of 0.88 μB, along the host's. It changes the crystal's net moment by +0.37 μB."]}, "run_times": {"this_property": ["Choice of a supercell: 4 s on 16 vCPUs (AMD EPYC).", "r²SCAN single point, 3 runs (4 atoms, 3,456 k-points, spin-polarised): 12 to 16 s each on 4 vCPUs (AMD EPYC), summing to 44 s.", "r²SCAN single point, 4 runs (64 atoms, spin-polarised): from 61 s (3×3×3 k-mesh) to 6.3 min (6×6×6 k-mesh) on 16 vCPUs (AMD EPYC), summing to 12 min.", "r²SCAN relaxation in a fixed cell, 4 runs (64 atoms, 3×3×3 k-mesh, spin-polarised, 4 steps): 57 to 88 s each on 16 vCPUs (AMD EPYC), summing to 5.0 min.", "r²SCAN single point, 2 runs (64 atoms, 3×3×3 k-mesh, spin-polarised): 3.0 to 4.0 min each on 16 vCPUs (AMD EPYC).", "Together these used 6.5 vCPU-hours.", "Its runs, timed or not, include those on the perfect crystal, but not any shared ones behind its elements' energies and its competing phases."]}}